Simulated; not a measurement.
{"formula": "Pb2SnAt6", "space_group": "C2/m", "property": "one free layer's structure and bands, and the energy to peel it off the crystal", "method": {"name": "r²SCAN+rVV10, with HSE06 for the gap that is marked so", "program": "dft", "known_error": "In our tests its exfoliation energies lay within the wide scatter of measurements for three crystals and 35% under the one measurement for a fourth, the gaps of 11 monolayers were on average a fifth narrower than tunnelling spectra give on a substrate (which itself narrows them), and the ionisation energies of three dichalcogenides were within 0.15 eV of the usual values on a substrate, so that with the narrow gaps their affinities came out 0.4 to 0.6 eV too large, while wide-gap BN's ionisation energy was 1.5 eV too small. Those tests were all without HSE06."}, "notes": ["Here k is in the reciprocal vectors of the layer's cell.", "The layer's other figures leave out spin–orbit coupling.", "The layer was relaxed with about 14 Å of vacuum between its images, keeping its symmetry, and wasn't tested for distortions or unstable vibrations. Its cell is converged to about 0.3% by its stress, with any steps made between relaxations in fixed cells.", "The space group and the ground state are the bulk crystal's, as are the sizes of the errors in the later notes, though their warnings about the method hold for the layer too.", "The remaining notes are on the crystal's structure and ground state.", "Nearly all the compounds of At from which the hull is built are copies of like elements' compounds, so a missing competing phase is likelier than usual.", "Spin–orbit coupling, left out unless a result names it, is strong in At. In our r²SCAN tests it raised four astatides' formation energies by 0.2 eV per At atom, lowered KAtF₄'s by as much, and narrowed the astatides' gaps by up to 0.9 eV.", "The ground state's two gaps alone don't show whether spin–orbit coupling has inverted the bands.", "Without spin–orbit coupling, the gap in r²SCAN+rVV10 of a compound of Pb, Bi or Po can be far wider than the real one, as it is in PbTe and Bi₂Te₃.", "With spin–orbit coupling a gap in r²SCAN+rVV10 is usually too narrow, unless the bands are inverted, so it needn't be nearer the real one than the gap without."], "caution": "Some of these results are doubtful; see the notes after them.", "values": {"exfoliation_energy_meV_per_Å2": 13.6, "exfoliation_energy_meV_per_atom": 82, "layer_band_gap_eV": 2.0, "layer_gap_is_direct": false, "layer_least_direct_gap_eV": 2.38, "layer_valence_top_at": "a point near k = (0.21, −0.1)", "layer_conduction_bottom_at": "Γ", "layer_band_gap_hse06_eV": 2.28, "layer_band_gap_with_spin_orbit_eV": 1.14, "layer_ionisation_energy_eV": 5.73, "layer_electron_affinity_eV": 3.73, "layer_magnetic_order": "none", "layer_thickness_between_outermost_nuclei_Å": 3.96, "layer_strain_when_freed_percent": 0.0, "layer_spacing_in_the_crystal_Å": 7.23, "shortest_contact_between_layers_Å": 4.21}, "structure": {"free_layer": {"layer_group_in_its_standard_setting": "c2/m11", "cell": {"a": 4.588, "b": 12.13, "gamma": 100.9}, "columns": ["element", "x", "y", "height_Å"], "atoms": [["Pb", 0.6662, 0.3324, -0.001], ["Pb", 0.3338, 0.6676, 0.001], ["Sn", 0.0, 0.0, 0.0], ["At", 0.2223, 0.4445, -1.982], ["At", 0.8905, 0.781, -1.966], ["At", 0.5539, 0.1078, -1.945], ["At", 0.4461, 0.8922, 1.945], ["At", 0.1095, 0.219, 1.966], ["At", 0.7778, 0.5555, 1.982]], "relaxed_in": "r²SCAN+rVV10"}, "bulk_crystal": {"cell": {"a": 16.495, "b": 4.588, "c": 10.75, "beta": 103.6}, "sites": [["Pb", "4i", 0.3339, 0, 0.6678], ["Sn", "2a", 0, 0, 0], ["At", "4i", 0.0189, 0, 0.3095], ["At", "4i", 0.3134, 0, 0.3537], ["At", "4i", 0.3561, 0, 0.9817]], "relaxed_in": "r²SCAN+rVV10", "starting_structure": "a guess, made by putting other elements into another crystal's structure, with its cell estimated from like compounds, by learned potentials and a fit to DFT's volumes"}}, "ground_state": {"method": "r²SCAN+rVV10", "program": "dft", "energy_above_hull_meV_per_atom": 0, "magnetic_order": "none"}, "notes_on_the_results": {"notes": ["Where the edges lie is less sure than the gap, since other valleys may come close.", "In HSE06, by the DFT code, at the same positions and without spin–orbit coupling, the layer's gap is 2.28 eV, indirect by 0.39 eV. The crystal's gap in HSE06 is 1.82 eV.", "In the DFT code's r²SCAN+rVV10, the layer's gap is 1.14 eV with spin–orbit coupling and 2.00 eV without.", "The shortest contact between the crystal's layers is At–At, which may be partly a chemical bond, unlike those in the van der Waals crystals of our tests."]}, "run_times": {"this_property": ["r²SCAN+rVV10 single point, 10 runs (9 atoms): from 40 s to 73 s (both of those: 40 k-points) on 4 vCPUs (Intel Xeon), summing to 9.8 min.", "r²SCAN+rVV10 relaxation in a fixed cell, 4 runs (9 atoms, 10 k-points, cell with vacuum, 3 steps): 32 to 63 s each on 16 vCPUs (Intel Xeon), summing to 3.4 min.", "r²SCAN+rVV10 single point with band energies, 4 runs (9 atoms, 10 k-points, cell with vacuum): from 50 s to 63 s (both of those: bands at 72 k-points) on 16 vCPUs (Intel Xeon), summing to 3.7 min.", "HSE06 single point with band energies (9 atoms, 5 k-points, bands at 4 k-points, cell with vacuum): 36 s on 32 vCPUs (Intel Xeon).", "HSE06 single point with band energies (9 atoms, 30 k-points, bands at 3 k-points): 32 s on 16 vCPUs (AMD EPYC).", "r²SCAN+rVV10+SOC single point with band energies, 2 runs (9 atoms, 10 k-points, cell with vacuum): 4.8 min (bands at 14 k-points) and 65 min (with a search for the band edges over many further k-points) on 16 vCPUs (Intel Xeon).", "Together these used 22 vCPU-hours."]}}